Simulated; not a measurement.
{"formula": "AgV2Br8", "space_group": "C2/m", "property": "band gap", "method": {"name": "HSE06, without phonons or spin–orbit coupling", "program": "The DFT code, with its own PAW data", "known_error": "In our tests on 44 magnetic insulators of 3d metals, HSE06 missed the measured gap, mostly an edge of absorption, by 0.7 eV on average, and was usually too wide."}, "notes": ["HSE06 can hold up moments and open a false gap in a compound that is really a metal, as many with one d electron or a mixed valence are.", "The remaining notes are on the crystal's structure and ground state.", "r²SCAN+U+rVV10 can choose the wrong magnetic order, or give one to a crystal that really has none."], "caution": "The crystal's structure or ground state is in some doubt; see the notes after the results.", "values": {"band_gap_eV": 0.31, "gap_type": null, "least_direct_gap_eV": null, "sizes_of_the_largest_moments_within_atomic_spheres_μB": {"V": 1.77}}, "structure": {"cell": {"a": 13.736, "b": 7.736, "c": 6.423, "beta": 92.43}, "sites": [["Ag", "2a", 0, 0, 0], ["V", "4i", 0.1704, 0, 0.6273], ["Br", "4i", 0.1714, 0, 0.2614], ["Br", "4i", 0.3304, 0, 0.7564], ["Br", "8j", 0.0876, 0.2471, 0.7423]], "relaxed_in": "r²SCAN+U+rVV10 (U = 1 eV on V)", "starting_structure": "a calculated one from the Alexandria database"}, "ground_state": {"method": "r²SCAN+U+rVV10", "program": "dft", "energy_above_hull_meV_per_atom": 108, "band_gap_eV": 0.0, "magnetic_order": "ferromagnetic"}, "notes_on_the_results": {"notes": ["By itself the majority spin has a gap of 0.31 eV, and the minority spin one of 2.67.", "The band edges were sought over the whole zone, but the least direct gap wasn't.", "HSE06's state is the lowest that the DFT code found in a search among other orbitals, spin states and valences, in the ground state's cell and magnetic order.", "It lies 1.9 meV per atom below the state that HSE06 reaches without a search, which has no gap.", "So the result hangs on a very small difference in energy.", "Atoms of V whose moments are alike in size in r²SCAN+U+rVV10, at about 1.54 μB, have from 1.25 to 1.77 μB in it.", "Its electrons have less symmetry than the structure, which wasn't relaxed in that state.", "A distortion would probably widen the gap.", "The search can miss a lower state, and doesn't try orders of the charges or orbitals that need a larger cell.", "The gap is from a k-mesh of 48 points, and changes by under 1% on one of 132.", "The remaining notes are on the crystal's structure and ground state.", "The crystal's relaxation moved far from the starting structure.", "The ground state's Fermi level lies about 0.3 eV below a gap of about 1.2 eV, with 1 hole between them for every 11 atoms.", "The crystal comes out as a metal with its U, which suits insulators: a U favours moments, and an order of charges or orbitals that would open a gap can be missed."]}, "run_times": {"this_property": ["HSE06 single point (11 atoms, 48 k-points, spin-polarised): 80 s on 16 vCPUs (Intel Xeon).", "HSE06 search for a lower state of the electrons (11 atoms, 48 k-points, spin-polarised): 14 min on 16 vCPUs (Intel Xeon).", "HSE06 single point with a search for the band edges (11 atoms, 48 k-points, spin-polarised): 91 s on 16 vCPUs (Intel Xeon).", "HSE06 single point with a search for the band edges, on a denser k-mesh (11 atoms, 132 k-points, spin-polarised): 3.0 min on 16 vCPUs (Intel Xeon).", "Together these used 5.4 vCPU-hours."]}}